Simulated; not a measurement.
{"formula": "Y6Ge2Se3S", "space_group": "C2/m", "property": "band gap", "method": {"name": "HSE06, without phonons or spin–orbit coupling", "program": "dft", "known_error": "In our tests HSE06 closed several narrow gaps, of up to 0.3 eV, and an optical one of 0.75 eV. A zero can also be false where the real crystal has a lower symmetry."}, "notes": ["The calculation keeps the crystal's symmetry, so it could miss a gap that needs orbitals or charges to order, or atoms to pair."], "values": {"band_gap_eV": 0.0}, "structure": {"cell": {"a": 17.856, "b": 4.086, "c": 8.196, "beta": 103.72}, "sites": [["Y", "4i", 0.1643, 0, 0.5926], ["Y", "4i", 0.1693, 0, 0.0752], ["Y", "4i", 0.4952, 0, 0.2561], ["Ge", "4i", 0.3344, 0, 0.1696], ["Se", "2a", 0, 0, 0], ["Se", "4i", 0.3353, 0, 0.6654], ["S", "2c", 0, 0, 0.5]], "relaxed_in": "r²SCAN", "starting_structure": "a calculated one from the Alexandria database"}, "ground_state": {"method": "r²SCAN", "program": "dft", "energy_above_hull_meV_per_atom": 17, "band_gap_eV": 0.0, "magnetic_order": "none"}, "run_times": {"this_property": ["HSE06 single point with band energies (12 atoms, 80 k-points, bands at 12 k-points): 49 s on 16 vCPUs (AMD EPYC)."]}}